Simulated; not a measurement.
{"formula": "C18H28CuF2N4O6", "space_group": "P-1", "property": "effective masses", "method": {"name": "r²SCAN+rVV10 without spin–orbit coupling or phonons, as the bare bands' conductivity masses, averaged over each edge's carriers at 300 K", "program": "The DFT code and BoltzTraP2 26.3.1"}, "notes": ["A carrier's mass is the harmonic mean over directions.", "The distance to the next band is the least at one k-point, among the states within 0.1 eV of the edge.", "A density-of-states mass is that of one band with both spins which would hold as many carriers.", "The moments are held in their order, which a real crystal may have lost at 300 K. Another order, even of nearly the same energy, can halve or double a heavy mass.", "Values are capped at 50 mₑ. A heavier mass is only rough, and the interpolation's noise can make it far too light.", "Coordinates of k are in the reciprocal axes of the conventional cell.", "The remaining notes are on the crystal's structure and ground state.", "Without a U, the gap in r²SCAN+rVV10 of a compound with moments on an open d shell can be several times too narrow.", "r²SCAN+rVV10 can choose the wrong magnetic order, or give one to a crystal that really has none."], "caution": "Some of these results are doubtful; see the notes after them.", "values": {"electron_mass_mₑ": "over 50", "electron_masses_by_direction_mₑ": {"at 8° from the normal to the ac plane": "over 50", "along a": "over 50", "normal to the ab plane": "over 50"}, "electron_density_of_states_mass_mₑ": 13, "effective_density_of_conduction_states_at_300_K_per_cm3": 1.2e+21, "conduction_bottom_at": "near k = (0.27, 0.1, 0.22)", "distance_to_the_next_conduction_band_of_its_spin_eV": 0.53, "distance_to_the_conduction_bottom_of_the_other_spin_eV": 0.53, "hole_mass_mₑ": "over 50", "hole_masses_by_direction_mₑ": {"at 3° from b": "over 50", "at 9° from the normal to the bc plane": "over 50", "normal to the ab plane": "over 50"}, "hole_density_of_states_mass_mₑ": 11, "effective_density_of_valence_states_at_300_K_per_cm3": 9.5e+20, "valence_top_at": "zone-boundary point k = (−0.5, 0.5, 0.5)", "distance_to_the_next_valence_band_of_its_spin_eV": 0.99, "distance_to_the_valence_top_of_the_other_spin_eV": 0.44}, "structure": {"cell": {"a": 6.005, "b": 6.908, "c": 14.322, "alpha": 94.7, "beta": 96.32, "gamma": 115.36}, "sites": [["N", "2i", 0.1027, 0.1067, 0.8774], ["N", "2i", 0.323, 0.2103, 0.081], ["H", "2i", -0.0153, 0.5841, 0.3559], ["H", "2i", 0.066, -0.0066, 0.2687], ["H", "2i", 0.0089, 0.1871, 0.21], ["H", "2i", 0.0861, 0.2472, 0.8721], ["H", "2i", 0.1075, 0.1735, 0.5503], ["H", "2i", 0.1253, 0.6312, 0.9253], ["H", "2i", 0.1784, 0.6811, 0.5291], ["H", "2i", 0.2348, 0.6899, 0.0351], ["H", "2i", 0.2842, 0.1445, 0.8717], ["H", "2i", 0.3016, 0.2697, 0.7221], ["H", "2i", 0.3956, 0.0222, 0.1752], ["H", "2i", 0.3362, 0.3635, 0.0861], ["H", "2i", 0.4736, 0.2117, 0.0531], ["H", "2i", 0.4622, 0.2841, 0.2298], ["Cu", "1a", 0, 0, 0], ["C", "2i", 0.0693, 0.0592, 0.2017], ["C", "2i", 0.1833, 0.639, 0.3776], ["C", "2i", 0.2154, 0.6079, 0.2043], ["C", "2i", 0.2882, 0.6907, 0.4729], ["C", "2i", 0.3054, 0.2254, 0.572], ["C", "2i", 0.3309, 0.148, 0.177], ["C", "2i", 0.3309, 0.6567, 0.307], ["C", "2i", 0.4137, 0.2771, 0.667], ["C", "2i", 0.4574, 0.2421, 0.5042], ["O", "2i", 0.0182, 0.4625, 0.8151], ["O", "2i", 0.2058, 0.7516, 0.9781], ["O", "2i", 0.3594, 0.6416, 0.1429], ["F", "2i", 0.3536, 0.1925, 0.4119]], "relaxed_in": "r²SCAN+rVV10", "starting_structure": "a measured one from the Crystallography Open Database"}, "ground_state": {"method": "r²SCAN+rVV10", "program": "dft", "energy_above_hull_meV_per_atom": 168, "magnetic_order": "ferromagnetic", "kind_of_order_is_decided_in_this_method": false}, "notes_on_the_results": {"notes": ["Electrons, whose edge lies at a point near k = (0.27, 0.1, 0.22): 82 mₑ at 8° from the normal to the ac plane, 230 along a and 3200 normal to the ab plane, with a harmonic mean of 180. Their density-of-states mass, that of one band with both spins which would hold as many carriers as all their valleys do, is 13.1 mₑ. At the edge's own wavevector, the next band of its spin lies 0.55 eV higher. Among the states within 0.1 eV of the edge, that vertical distance falls to about 0.53 eV. The other spin's edge lies about 0.53 eV higher.", "Holes, whose edge lies at the zone-boundary point k = (−0.5, 0.5, 0.5): 69 mₑ at 3° from b, 240 at 9° from the normal to the bc plane and 7400 normal to the ab plane, with a harmonic mean of 160. Their density-of-states mass, that of one band with both spins which would hold as many carriers as all their valleys do, is 11.3 mₑ. At the edge's own wavevector, the next band of its spin lies 1.18 eV lower. Among the states within 0.1 eV of the edge, that vertical distance falls to about 0.99 eV. The other spin's edge lies about 0.44 eV lower.", "HSE06 puts the conduction bottom at zone-boundary point k = (0, 0.5, −0.5), so the electrons' masses may differ from these.", "The gap of these bands, 1.87 eV, is well under HSE06's, 3.98, but HSE06 can overstate the gaps of such compounds, so either may be the nearer.", "The remaining notes are on the crystal's structure and ground state.", "Its volume ends 6% smaller than in the measured structure from which it began. The calculation leaves out thermal and zero-point expansion.", "The magnetic order is undecided, since the lowest states are too close to rank with confidence."], "on_the_method": {"known_error": "We have no test on magnets or on crystals of molecules or on bands as narrow as its electrons' and holes', whose masses depend strongly on the functional, and whose real carriers often hop as small polarons."}}, "run_times": {"this_property": ["r²SCAN+rVV10 single point with band energies, 5 runs (59 atoms, 96 k-points, spin-polarised): from 52 s (bands at 1 k-point) to 3.5 min (bands at 320 k-points) on 16 vCPUs, summing to 8.5 min.", "BoltzTraP2, band interpolation and Boltzmann transport (59 atoms, 3 bands, 58 irreducible k-points): 2 s on 4 vCPUs (Intel Xeon).", "Together these used 2.3 vCPU-hours."]}}